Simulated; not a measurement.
{"formula": "Y3Mg3CuSn2", "space_group": "P-62m", "property": "electron–phonon coupling and superconductivity", "method": {"name": "An attempt at harmonic phonons and their coupling to the electrons by linear response in PBEsol, with spin–orbit coupling, and then at the isotropic Eliashberg equations, with an assumed μ* of 0.13, the conventional value (arXiv:cond-mat/9604124), which we take at the phonons' root mean square energy", "program": "dft"}, "notes": ["With an eighth of the points on the mesh for the Fermi surface, λ comes out within 1%. The full mesh's density of states is within 3% of the converged one. The phonons' own mesh wasn't refined. At q = (0, 0, 0.5) and q = (0.5, 0, 0.5) in the reciprocal axes of the cell that is given, where a distortion would double the primitive cell, the phonons are merely interpolated, so an instability there could be missed.", "The second relaxation has no spin–orbit coupling.", "It's in PBEsol since we don't run r²SCAN's linear response with spin–orbit coupling."], "caution": "Some of these results are doubtful; see the notes after them.", "structure": {"cell": {"a": 7.466, "c": 4.437}, "sites": [["Y", "3f", 0.4041, 0, 0], ["Mg", "3g", 0.7671, 0, 0.5], ["Cu", "1a", 0, 0, 0], ["Sn", "2d", "1/3", "2/3", 0.5]], "relaxed_in": "r²SCAN", "starting_structure": "a guess, made by putting other elements into another crystal's structure, and relaxing or resizing it with learned potentials"}, "values": {"electron_phonon_coupling_lambda": null, "superconducting_temperature_K": null}, "ground_state": {"method": "r²SCAN", "program": "dft", "energy_above_hull_meV_per_atom": 0, "magnetic_order": "none"}, "notes_on_the_results": {"notes": ["No value is given. It is a semimetal or a poor metal, with a plasma energy of 1.5 eV in PBEsol, whose few carriers depend too much on the functional and the mesh.", "The run's numbers follow all the same. They may be far off.", "The DFT code relaxed the crystal again in PBEsol, where its volume is 2.9% smaller. Linear response gave its harmonic phonons and their coupling to the electrons, with spin–orbit coupling, on a mesh that stands for a supercell 13 Å wide. The electrons' smearing of 0.4 eV, with which the phonons were calculated, can hide a weak charge-density wave. For the sums over the Fermi surface, the phonons and their coupling were interpolated onto a much denser mesh.", "Coupling: λ = 0.18, with 0.31 states per eV per atom at PBEsol's Fermi level. The phonons that couple have a logarithmic mean of 13.9 meV and a root mean square of 17.8 meV, so λ⟨ω²⟩ = 56 meV². That product goes inversely as the mass of the atoms that move, so it weighs light atoms most, and compares the strength of scattering only between crystals of like masses. The highest phonon is 36.0 meV.", "Phonons under 15.6 meV give half of λ. By wavevector, the 23% of the zone that couples most strongly gives half. The three lowest of the 27 branches give 27%. By the atoms that move, Y gives 0.07, Mg gives 0.04, Cu gives 0.02 and Sn gives 0.05.", "Transition: the isotropic Eliashberg equations give none down to 0.1 K with an assumed repulsion of μ* = 0.13, or even 0.10.", "The coupling makes the electrons 1 + λ = 1.18 times as heavy, and with that their heat capacity over the temperature is γ = 7.72 mJ/(mol K²) per formula unit. The bands alone give a plasma energy of E = 1.5 eV and a Fermi speed of v = 0.25 × 10⁶ m/s, in the mean over directions. With no isotropic transition, no gap, penetration depth or coherence length is given."], "on_the_method": {"known_error": "In our tests on 11 heavy superconductors it gave 0.4 to 3.4 times the measured transition temperatures, and typically 0.8 times. Those runs had passed the checks that this one failed."}}, "run_times": {"this_property": ["PBEsol single point, 2 runs (9 atoms): 8 s (45 k-points) and 12 s (539 k-points) on 4 vCPUs.", "PBEsol relaxation (9 atoms, 225 k-points, 5 steps): 27 s on 4 vCPUs (Intel Xeon).", "PBEsol+SOC DFPT electron–phonon coupling with its ground state, Boltzmann resistivity and Eliashberg equations (9 atoms, 324 k-points, 12-point q-mesh, 6,144-point fine k- and q-mesh): 28 min on 60 vCPUs (Intel Xeon).", "Together these used 28 vCPU-hours."]}}